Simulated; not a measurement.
{"formula": "Cs4AuICl2", "space_group": "I4/mmm", "property": "electric field gradients and quadrupole couplings", "method": {"name": "r²SCAN+rVV10", "program": "dft", "known_error": "These runs use's own PAW data, which differ from the ground state's."}, "notes": ["The gradients are for atoms at rest. Vzz is the tensor's principal value of largest size. A coupling is the size of eQVzz/h, for the isotope's tabulated quadrupole moment Q (Stone, IAEA, INDC(NDS)-0833, 2021). A site's number counts its element's sites in the structure's order.", "Spin–orbit coupling is left out, which can move the gradients at and beside Au and I. In our tests it moved some heavy elements' by next to nothing, and Bi's in Bi₂Se₃ by over half.", "The remaining notes are on the crystal's structure and ground state.", "In our tests on compounds of Rh, Ir, Pd, Pt or Au with oxygen or a halogen, the gap in r²SCAN+rVV10 was typically 30 to 50% narrower than HSE06's, which may itself be too wide.", "With spin–orbit coupling a gap in r²SCAN+rVV10 is usually too narrow, so it needn't be nearer the real one than the gap without."], "caution": "Some of these results are doubtful; see the notes after them.", "structure": {"cell": {"a": 7.22, "c": 14.357}, "sites": [["Cs", "4c", 0, 0.5, 0], ["Cs", "4e", 0, 0, 0.2408], ["Au", "2a", 0, 0, 0], ["I", "2b", 0, 0, 0.5], ["Cl", "4d", 0, 0.5, 0.25]], "relaxed_in": "r²SCAN+rVV10", "starting_structure": "a calculated one from the Alexandria database"}, "values": {"sites": {"Cs1": {"Vzz_1e21_V_per_m2": 4.62, "asymmetry": 0.98, "isotope": "133Cs", "quadrupole_coupling_size_MHz": 0.383, "highest_NQR_line_MHz": 0.074}, "Cs2": {"Vzz_1e21_V_per_m2": -0.011, "asymmetry": 0.0, "isotope": "133Cs", "quadrupole_coupling_size_MHz": 0.0009, "highest_NQR_line_MHz": 0.0002}, "Au": {"Vzz_1e21_V_per_m2": 0.196, "asymmetry": 0.0, "Vzz_axis": "along c (towards a neighbouring Cs)", "isotope": "197Au", "quadrupole_coupling_size_MHz": 2.6, "highest_NQR_line_MHz": 1.3}, "I": {"Vzz_1e21_V_per_m2": 1.86, "asymmetry": 0.0, "isotope": "127I", "quadrupole_coupling_size_MHz": 31.0, "highest_NQR_line_MHz": 9.29}, "Cl": {"Vzz_1e21_V_per_m2": -0.026, "asymmetry": 0.0, "isotope": "35Cl", "quadrupole_coupling_size_MHz": 0.051, "highest_NQR_line_MHz": 0.026}}}, "ground_state": {"method": "r²SCAN+rVV10", "program": "dft", "energy_above_hull_meV_per_atom": 90, "magnetic_order": "none"}, "notes_on_the_results": {"notes": ["By Löwdin's projections in the DFT code, Au's d orbitals hold 9.82 electrons, and dxy + dx²−y² − (dxz + dyz)/2 − dz² is +0.01, with z along the axis of Vzz. These counts move charge from anions to cations, so they compare only between sites with like neighbours, and to about 0.03 electron. A positive imbalance makes Vzz more positive, but uneven p orbitals, which aren't counted, often outweigh it.", "The gradient at Au is less sure than the known error says. Those of linear gold(I) were 11 to 38% too small, and those of square-planar gold(III) up to 1.9 mm/s off, most of all where the measured one is near zero.", "Where the asymmetry is near 1, Vzz's sign and axis say little."]}, "run_times": {"this_property": ["r²SCAN+rVV10 single point with electric field gradients (8 atoms, 5×5×5 k-mesh): 16 s on 4 vCPUs (Intel Xeon).", "r²SCAN+rVV10 single point (8 atoms, 5×5×5 k-mesh): 20 s on 4 vCPUs (Intel Xeon).", "Together these used 2.4 vCPU-minutes."]}}